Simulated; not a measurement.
{"formula": "Sr4Mn3Ge3O15", "space_group": "P6_3/m", "property": "lattice thermal conductivity", "of": {"temperature_K": 300}, "method": {"name": "harmonic phonons by finite displacements in r²SCAN+U", "program": "Our DFT code for the forces and phonopy 4.13 for the interpolation, with our own scripts for the force constants and sums", "known_error": "In our tests of r²SCAN, 11 of 136 crystals with a measured structure had an imaginary mode, and in 7 crystals whose lowest mode was at 20i to 73i cm⁻¹, VASP's lay within 9 cm⁻¹ of it."}, "notes": ["The electrons are smeared by 0.15 eV, which weakens any anomaly that comes from the Fermi surface.", "r²SCAN can invent an imaginary mode in a magnetic metal: in our test it gave a stable ferromagnet (hcp Co) a large one, in two programs.", "The k-points can move a metal's low modes far: in our tests a denser mesh raised one by half in one metal, and made a large imaginary one real in another.", "The remaining notes are on the crystal's structure and ground state.", "r²SCAN+U can choose the wrong magnetic order, or give one to a crystal that really has none."], "caution": "Some of these results are doubtful; see the notes after them.", "structure": {"cell": {"a": 11.278, "c": 6.086}, "sites": [["Sr", "2c", "1/3", "2/3", 0.25], ["Sr", "6h", 0.115, 0.2782, 0.25], ["Mn", "6g", 0.5, 0, 0], ["Ge", "6h", 0.4076, 0.2225, 0.25], ["O", "6h", 0.0727, 0.6175, 0.25], ["O", "6h", 0.2271, 0.1373, 0.25], ["O", "6h", 0.4335, 0.0798, 0.25], ["O", "12i", 0.162, 0.4757, 0.506]], "relaxed_in": "r²SCAN+U (U = 1.7 eV on Mn)", "starting_structure": "a measured one from the Crystallography Open Database"}, "values": {"conductivity_W_per_m_K": null}, "ground_state": {"method": "r²SCAN+U", "program": "our DFT code", "energy_above_hull_meV_per_atom": 0, "magnetic_order": "ferromagnetic"}, "notes_on_the_results": {"notes": ["No conductivity was calculated, since the Boltzmann equation needs every phonon to be real.", "The imaginary modes weren't calculated again with more k-points, although too few can make one where the bands are steep.", "There are imaginary modes at 4 of the 4 wavevectors that were calculated. The lowest calculated mode is 373i cm⁻¹ at Γ. It has 99% of its kinetic energy on O, and moves the atoms mostly along c. O moves furthest. So the crystal, as calculated, would distort at 0 K.", "The remaining notes are on the crystal's structure and ground state.", "The ground state's Fermi level lies about 0.5 eV above a gap of about 0.6 eV, with 4 electrons between them for every 50 atoms, and about 0.3 eV below a gap of about 0.9 eV, with 2 holes between them for every 50 atoms.", "The crystal comes out as a metal with its U, which suits insulators: a U favours moments, and an order of charges or orbitals that would open a gap can be missed."]}, "run_times": {"this_property": ["Our DFT code, r²SCAN+U single point, 133 runs (spin-polarised): from 46 s (50 atoms, 72 k-points) to 7.6 min (100 atoms, 36 k-points) on 16 vCPUs (AMD EPYC), summing to 11 h.", "phonopy, phonon spectrum and thermal properties from given force constants (50 atoms): 7 s on 4 vCPUs (Intel Xeon).", "phonopy, phonon density of states from given force constants (50 atoms): 5 s on 4 vCPUs (Intel Xeon).", "Together these used 178 vCPU-hours."]}}